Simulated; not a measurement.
{"molecule": "TaEtCl", "what": "The cross section and rate for the ionisation of chloro(ethyl)tantalum by electrons, with its polarisability, in the gas", "formula": "C2H5ClTa", "ligands": {"Et": "ethyl"}, "about": "Each species is calculated as one molecule in vacuum, in its lowest form found. Molecules are chosen to fill series, and some have never been made.", "note": "TaEtCl has 2 further Ta–H contacts at a bonding distance (2.09 Å).", "series": ["The ions of MEtCl, in the gas", "The ions of TaClX, in the gas", "The ions of TaEtClₙ, in the gas"], "method": {"structure": "The lowest form found of the neutral, a doublet, from starts that the learned potential OrbMol-v2 proposed. It was relaxed in ωB97X-D3(BJ), in PySCF.", "cross_section": "The binary-encounter-Bethe (BEB) model of Kim and Rudd (Phys. Rev. A 50, 3954), a formula with no fitted constant, on the binding and kinetic energies of Hartree–Fock orbitals from PySCF 2.15.1. Those are in def2-TZVP. The level with the largest share (97%) of the orbital that ωB97X-D3(BJ)'s ion lacks is moved to ωB97M-V's vertical ionisation energy, as is any that lies above that, and the others keep Hartree–Fock's energies, which are often too deep. The rates depend strongly on those levels, so they're rougher than the peak. It's the total over all the ions that a collision gives, but leaves out excitation followed by autoionisation. Orbitals of like energies are listed together. Atoms beyond Ne have that basis uncontracted, and SBKJC core potentials, after Huo and Kim (Chem. Phys. Lett. 319, 576). Ionisation from those cores is left out.", "on_G₀W₀'s_levels": "The same sum, on ωB97X-D3(BJ)'s orbitals in that basis, with their binding energies from PySCF's G₀W₀ (density-fitted, by analytic continuation), and with no level moved. Each estimates a band of the photoelectron spectrum, without spin–orbit coupling, though beyond about 20 eV a real band often breaks up into satellites. Levels that DFT puts deeper than 40 eV only keep DFT's energies, and are marked so. A level's make-up is Löwdin's, in the free atoms' orbitals. Each spin has levels of its own, which only roughly stand for the ion's multiplets.", "dipole_and_polarisability": "ωB97M-V without its VV10 term, in PySCF, with all electrons in x2c-TZVPPall and diffuse functions. The polarisability is the electronic part alone, from the dipole in small static fields."}, "checks_against_measurements": ["On 1 measured peak cross section of a transition metal's compound, BEB on Hartree–Fock's levels is off by 0.30 Å² (2.0%), but that is too few to judge. BEB on G₀W₀'s levels is off by 9.7%.", "The rates, and the cross sections away from the peak, aren't checked.", "On 23 measured first photoelectron bands of transition metals' compounds (mostly closed shells), G₀W₀ is off by a mean of 0.25 eV (2.6%) and at most 0.7 eV, which passes the limit of 5% that was set beforehand. Their deeper levels aren't checked.", "On 16 measured polarisabilities (of hydrides, halides, three metallocenes and OsO4), ωB97M-V is off by a mean of 0.31 Å³ (3.6%), which passes the limit of 6% that was set beforehand, as do its trends. It had no case like this one, so this counts as unchecked."], "doubts": ["Some of these results are doubtful; see the notes after them."], "vertical_ionisation_energy_eV": {"ωB97M-V": 7.34, "PBE0-D3(BJ)": 7.11, "r²SCAN-D4": 7.12, "B2GP-PLYP-D3(BJ)": 7.21, "CCSD(T)": 7.27}, "Hartree–Fock_orbitals_[binding_eV,kinetic_eV,electrons]": [[6.9, 19.5, 1, "moved to the ionisation energy"], [8.2, 22.7, 1], [9.4, 39.8, 1], [10.9, 31.6, 2], [12.7, 22.6, 4], [13.6, 27.2, 2], [14.3, 27.0, 2], [15.6, 31.7, 2], [16.3, 26.9, 2], [17.2, 23.6, 2], [23.6, 34.2, 2], [28.3, 33.7, 2], [29.0, 17.5, 2], [48.4, 47.1, 2], [50.3, 46.0, 4], [88.5, 35.9, 2], [306.1, 435.9, 4]], "BEB_cross_section_Å²": {"8 eV": 0.122, "10 eV": 0.782, "12 eV": 1.61, "15 eV": 3.32, "20 eV": 6.52, "30 eV": 10.6, "50 eV": 13.5, "70 eV": 13.9, "100 eV": 13.3, "200 eV": 10.3, "500 eV": 5.91, "1000 eV": 3.56}, "its_peak": {"eV": 67, "Å²": 13.9}, "BEB_rate_coefficient_for_Maxwellian_electrons_m³_per_s": {"kT = 2 eV": {"value": 9.2e-16, "with_the_methods'_highest_and_lowest_ionisation_energies": [9.2e-16, 1e-15]}, "kT = 3 eV": {"value": 5.2e-15, "with_the_methods'_highest_and_lowest_ionisation_energies": [5.2e-15, 5.5e-15]}, "kT = 5 eV": {"value": 2.6e-14, "with_the_methods'_highest_and_lowest_ionisation_energies": [2.6e-14, 2.7e-14]}, "kT = 10 eV": {"value": 1.1e-13, "with_the_methods'_highest_and_lowest_ionisation_energies": [1.1e-13, 1.2e-13]}}, "on_G₀W₀'s_levels": {"G₀W₀_levels_[binding_eV,kinetic_eV,electrons,make-up]": [[7.0, 21.9, 1, "49% Ta 6s, 44% Ta 5d"], [7.4, 38.2, 1, "95% Ta 5d"], [7.7, 22.5, 1, "50% Ta 6s, 42% Ta 5d"], [10.2, 32.6, 2, "53% C 2p"], [11.9, 23.0, 4, "85% Cl 3p"], [12.7, 27.6, 2, "76% Cl 3p"], [13.7, 27.7, 2, "47% C 2p, 44% H 1s"], [14.5, 31.5, 2, "64% C 2p"], [15.3, 28.0, 2, "66% C 2p, 25% H 1s"], [16.1, 24.2, 2, "59% C 2p, 31% H 1s"], [21.1, 34.9, 2, "34% C 2s, 34% H 1s"], [24.5, 18.1, 2, "76% Cl 3s"], [24.6, 34.0, 2, "53% C 2s, 25% H 1s"], [44.9, 46.6, 4, "99% Ta 5p", "DFT's"], [45.5, 46.0, 2, "98% Ta 5p", "DFT's"], [79.6, 36.5, 2, "97% Ta 5s", "DFT's"], [280.2, 435.5, 4, "99% C 1s", "DFT's"]], "BEB_cross_section_Å²": {"8 eV": 0.321, "10 eV": 1.27, "12 eV": 2.33, "15 eV": 4.53, "20 eV": 8.17, "30 eV": 12.7, "50 eV": 15.6, "70 eV": 15.9, "100 eV": 15.0, "200 eV": 11.5, "500 eV": 6.56, "1000 eV": 3.93}, "its_peak": {"eV": 64, "Å²": 16.0}, "BEB_rate_coefficient_for_Maxwellian_electrons_m³_per_s": {"kT = 2 eV": 1.4e-15, "kT = 3 eV": 7.5e-15, "kT = 5 eV": 3.4e-14, "kT = 10 eV": 1.4e-13}, "agreement": "Its first level, at 6.99 eV, is 4% below ωB97M-V's vertical ionisation energy without its spin–orbit shift. Its peak is 15% above that on Hartree–Fock's levels, and its rate at kT = 3 eV is 42% above theirs."}, "in_ωB97M-V": {"dipole_moment_D": 3.21, "mean_polarisability_Å³": 14.8}, "atoms_in_ωB97X-D3(BJ)_Å": "Ta 0.000 0.000 0.000; C -3.435 0.038 0.217; C -1.959 -0.245 0.212; H -3.647 0.878 0.882; H -3.759 0.318 -0.787; H -4.031 -0.818 0.545; H -1.687 -1.152 -0.451; H -1.570 -0.576 1.250; Cl 1.717 1.396 -0.584", "notes_on_the_results": {"doubts": ["The methods disagree on the spin of TaEtCl: the quartet is lower in PBE0-D3(BJ), by up to 0.05 eV. The relaxed TaEtCl is taken as the doublet in every method.", "In the reference determinant of CCSD(T), TaEtCl is a mixture of spins (⟨S²⟩ is 1.05, against 0.75 for a pure doublet), which makes CCSD(T) less sure."]}, "run_times": ["ωB97X-D3(BJ) relaxations of a neutral species, with its vibrations, and its single points in four functionals and with spin–orbit coupling, and its ions at that structure, its Hartree–Fock orbitals and its dipole in small fields, in PySCF (9 atoms): 2,082 s on 4 vCPUs (AMD EPYC).", "ωB97X-D3(BJ) single points of a neutral and its cation, with the neutral's Hartree–Fock orbitals and G0W0 levels, in PySCF (9 atoms): 68 s on 4 vCPUs (AMD EPYC)."]}